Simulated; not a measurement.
{"what": "Modifying a surface, as before an etch: O replaced by 2 F, on a rearranged form of bare anatase TiO₂(001)", "coverage": "9 exchanges in the cell, which is 7.0 per nm², or 1 for each (1×1) cell of the unreconstructed face", "series": "The coverage changes, through 1, 2, 4, 7, 9 and 14 in the cell.", "method": "Plane-wave PAW DFT in our DFT code, with a smooth cutoff centred on 570 eV, a Γ-centred 2×2 mesh, a dipole correction, and Gaussian smearing of 0.02 eV, extrapolated to zero. Slabs and gases were relaxed in r²SCAN+rVV10. RPBE, rev-vdW-DF2 and HSE06 are single points on the r²SCAN+rVV10 structures and lattice, and of those only rev-vdW-DF2 has dispersion. The cell keeps the untreated lattice, so a modified layer can be strained. Energies have no zero-point, thermal or spin–orbit terms, and none is a barrier. Each slab's energy had a search for lower electronic states, spin-polarised ones included (a lighter one in HSE06). Each gas is the lowest of a few shapes, in each functional's own lowest spin, which needn't be the measured ground state.", "starting_surface": "Ti₃₆O₇₂, over 128.3 Å². The slab was cut from the bulk crystal, with 4 trilayers, of which the lowest 2 are held. Its back is bare and relaxed. This slab is the plain cut, which leaves out any reconstruction of the real clean face. An adsorbate can open its strained Ti–O–Ti bridges. All that, and any count in its name, describes the surface as it was first made. A further search with nothing added, on learned potentials and then in DFT, found a rearranged form, which is the start here. Its energy against the first, in eV a cell, is -0.79 in r²SCAN+rVV10, -2.06 in RPBE and -0.95 in rev-vdW-DF2. Back bonds broken: 8 Ti–O. New ones: 3 Ti–O. Atoms other than H, N, O, S and halogens that lie over 1.2 Å from the first places that they best match: 2 Ti (up to 2.6 Å). Its top, from which heights count, lies 1.7 Å above the first form's. A real surface needn't have this form.", "search": "Basin hopping with short anneals, on the learned potentials PET-MAD-XS and PET-MAD-S (1.6), which have no spin, tried 14,556 structures, with the added atoms on the surface, in its bonds and beneath it. From the lowest, 200 more were tried on another learned potential. The lowest from a search that began on the surface as it was first made was a start and a candidate too. The lowest structures from other starting surfaces and with other added elements were also tried here, first on a learned potential. The surface's own atoms could move, but none was added or lost beyond the exchange, which fixes only the net composition. A structure didn't count if a molecule had come off, if two like added atoms had bonded, if one lay among the held atoms, or if it stood over 6 Å above the starting top. DFT calculated 21 of them and relaxed 12, with PET-MAD-S choosing the optimiser's steps. The lowest in this cell needn't be the real surface's form, nor one that it can reach.", "known_errors": "This surface's values haven't been checked against measurements. On elemental metals, r²SCAN+rVV10 overbound 14 measured adatoms by a mean 12% of their bonds (0.41 eV), and RPBE erred by 5%. Against nine measured enthalpies of reactions among main-group gases, the bare electronic energies were off by a mean 2% (0.16 eV) in r²SCAN+rVV10, 8% in RPBE, 5% in rev-vdW-DF2 and 2% in HSE06. Against four of tungsten's fluorides, which also lack spin–orbit coupling, r²SCAN+rVV10 overbound by a mean 7% (0.9 eV). Removal energies haven't been checked against measurements, and aren't etch rates. They can jump by several eV between coverages, with how well the hole heals. Of about 1,600 whose remaining atoms another calculation also reached, a fifth were over 10% lower with the rest in its lowest known form. RPBE's removal energies can be far below the others'. In one test each on Si, TiN and HfO₂, relaxing the slabs in RPBE at its own volume raised them by 1, 5 and 19% (up to 0.65 eV), which closed under a fifth of that difference. A second search, twice as hard and from another seed, ended over 0.05 eV a cell above or below the first in 3 of 78 plain overlayers, and in 33 of 76 rebuilt layers. Those 33 differed by a median 3% of the mean reaction energy (0.04 eV), and four by over 10%. On the same structures and one k-point, VASP differed from our DFT code by a mean 0.7% in both 173 reaction energies (0.01 eV) and 100 removal energies (0.03 eV). Lower structures can still have been missed. A rebuilt layer's shift of levels depends on the structure that its search ended in, which all the methods share. In 76 such layers a second search moved it by a mean 22% (0.24 eV) in r²SCAN+rVV10, and by up to 2 eV, with a change of sign. It moved 78 plain overlayers' shifts by a mean 4%, and seven of those by 0.05 to 0.5 eV.", "lowest_structure_in_r²SCAN+rVV10": "Back bonds broken in the cell, besides those of the atoms that were exchanged: 0. Added atoms that lie beneath a neighbour: 3. Atoms other than H, N, O, S and halogens that lie over 1.2 Å from the starting places that they best match: 2 Ti (up to 2.5 Å). New bonds among the surface's own atoms: 4 Ti–O.", "reaction_energies_eV (negative is downhill)": [{"reaction": "O(surface) + 2 HF(g) → 2 F(surface) + H₂O(g)", "mean_from_the_starting_surface": {"r²SCAN+rVV10": -1.86, "RPBE": -1.15, "rev-vdW-DF2": -1.57, "HSE06": -1.53}, "methods_on_its_sign": "they agree", "mean_from_7_to_9_in_the_cell": {"r²SCAN+rVV10": -1.49, "RPBE": -0.98, "rev-vdW-DF2": -1.25, "HSE06": -1.21}}, {"reaction": "O(surface) + F₂(g) → 2 F(surface) + 1/2 O₂(g)", "mean_from_the_starting_surface": {"r²SCAN+rVV10": -5.0, "RPBE": -4.19, "rev-vdW-DF2": -4.56, "HSE06": -4.73}, "methods_on_its_sign": "they agree"}], "taking_off_an_atom": {"about": "The energy to take one atom of the surface into the gas, alone or with ligands from within 5 Å. PET-MAD-S ranked up to 12 unlike atoms that have enough within that reach, mostly with only their own and the nearest others, and DFT relaxed what the easiest of those left behind. That had no further search, so each value is an upper bound on its reaction's energy in this cell. A lone atom was taken from a modified site. Bonds and moves are net changes, since a like atom can drop into the hole. Only these products were tried.", "from_this_surface": [{"leaves_as": "TiF₄(g)", "its_unpaired_electrons_in_r²SCAN+rVV10": 0, "energy_eV": {"r²SCAN+rVV10": 4.03, "RPBE": 0.97, "rev-vdW-DF2": 3.1, "HSE06": 2.76}, "methods_on_the_sign": "they agree", "bonds_cut": {"Ti–O": 2, "Ti–F": 4}, "its_ligands": "It had 4 of its 4 ligands already.", "atoms_tried": 2, "largest_move_of_the_rest_Å": 0.81}]}, "the_modified_layer": {"about": "All in r²SCAN+rVV10, as means over each group. For the surface's own atoms, two numbers are the values before and after the modification. Bonds are judged by distance. A back bond joins two of the starting surface's atoms, other than H and terminal groups, and counts as broken once it's 25% longer or another atom has gone into it. ICOHP (more negative for a stronger covalent bond, and not a bond energy) and the bond order ICOBI come from our DFT code's own, still provisional projection, and compare only between bonds of the same elements. Bader's charges are left out where their basins are in doubt. Löwdin's depend on the projection, and show only trends.", "added_atoms": [{"atoms": "9 F, bonded to 1 Ti", "height_over_those_Å": 1.71, "Bader_charge_e": -0.57, "Löwdin_charge_e": -0.35, "F–Ti": {"length_Å": 1.743, "ICOHP_eV": -6.67, "ICOBI": 1.0}}, {"atoms": "6 F, bonded to 2 Ti", "height_over_those_Å": -0.29, "Bader_charge_e": -0.72, "Löwdin_charge_e": -0.47, "F–Ti": {"length_Å": 1.964, "range_Å": [1.88, 2.05], "ICOHP_eV": -3.38, "ICOBI": 0.39}}, {"atoms": "3 F, bonded to 3 Ti, with at least one of those over 0.6 Å above it", "height_over_those_Å": -0.57, "Bader_charge_e": -0.77, "Löwdin_charge_e": -0.51, "F–Ti": {"length_Å": 2.105, "range_Å": [2.04, 2.23], "ICOHP_eV": -2.27, "ICOBI": 0.24}}], "lowest_and_highest_added_atom_over_the_starting_top_Å": [-4.33, -0.38], "mean_distance_to_the_nearest_like_added_atom_Å": {"F": 2.61}, "the_surface's_atoms": [{"atoms": "6 Ti, bonded to 1 F of the added atoms", "rise_Å": -0.01, "Bader_charge_e": [2.35, 2.37], "change_of_Löwdin_charge_e": 0.02, "back_bonds_an_atom": {"before": 5.7, "kept": 5.0, "lost_in_the_exchange": 0.7}, "kept_back_bonds": {"to": "O", "length_Å": [1.928, 1.92], "ICOHP_eV": [-4.49, -4.6], "ICOBI": [0.658, 0.681]}}, {"atoms": "6 Ti, bonded to 2 F of the added atoms", "rise_Å": -0.24, "Bader_charge_e": [2.29, 2.4], "change_of_Löwdin_charge_e": 0.07, "back_bonds_an_atom": {"before": 4.7, "kept": 3.3, "lost_in_the_exchange": 1.3, "new": {"O": 0.7}}, "kept_back_bonds": {"to": "O", "length_Å": [1.922, 1.95], "ICOHP_eV": [-4.61, -4.38], "ICOBI": [0.721, 0.659]}}, {"atoms": "3 Ti, bonded to 4 F of the added atoms", "rise_Å": -0.01, "Bader_charge_e": [2.3, 2.46], "change_of_Löwdin_charge_e": 0.15, "back_bonds_an_atom": {"before": 4.7, "kept": 2.0, "lost_in_the_exchange": 2.7}, "kept_back_bonds": {"to": "O", "length_Å": [1.871, 1.92], "ICOHP_eV": [-5.13, -4.51], "ICOBI": [0.792, 0.694]}}], "broken_back_bonds_in_the_cell": 0}, "levels_eV": {"about": "The edges are the highest filled and lowest empty levels on the mesh, from the vacuum over the top face. The whole slab's are often states of its untreated back, so the upper half's take only levels with a third or more of their weight above about the starting slab's middle, and can jump by 1 eV or more as a level crosses that share. They are a thin slab's, which may be surface states, and aren't the bulk's ionisation energy or electron affinity.", "edges": {"r²SCAN+rVV10": {"before": {"whole_slab": [-7.1, -4.71], "upper_half": [-7.31, -4.43]}, "after": {"whole_slab": [-8.93, -6.62], "upper_half": [-9.42, -6.62]}}, "HSE06": {"before": {"whole_slab": [-7.83, -4.29], "upper_half": [-8.03, -4.0]}, "after": {"whole_slab": [-9.81, -6.36], "upper_half": [-10.28, -6.36]}}}, "rise_of_the_vacuum_level_over_the_held_atoms'_potential": {"r²SCAN+rVV10": 1.83, "RPBE": 1.74, "rev-vdW-DF2": 1.7, "HSE06": 1.99}}, "other_structures": {"others_that_r²SCAN+rVV10_relaxed_to_within_0.01_to_0.2_eV_a_cell": 1, "some_with_other_sites_or_bonds (which needn't be the next lowest)": [{"r²SCAN+rVV10_energy_above_this_one_eV_a_cell": 1.38, "added_atoms": "9 F bonded to 1 Ti; 9 F bonded to 2 Ti. Broken bonds of the surface's own: 0. New ones: 4."}]}, "structure": {"about": "Relaxed in r²SCAN+rVV10, in Cartesian Å, and without its 36 deepest atoms.", "cell": [[11.325, 0.0, 0.0], [0.0, 11.325, 0.0], [0.0, 0.0, 28.0]], "added": ["F 7.54 5.62 11.47", "F 11.32 9.40 11.47", "F 3.77 1.85 11.47", "F 7.48 2.16 11.46", "F 11.26 5.93 11.46", "F 3.71 9.71 11.46", "F 0.06 1.54 11.45", "F 3.83 5.31 11.45", "F 7.61 9.09 11.45", "F 7.56 7.48 9.46", "F 7.53 3.77 9.46", "F 3.78 3.70 9.46", "F 0.01 11.25 9.46", "F 11.30 7.54 9.46", "F 3.75 11.32 9.46", "F 7.54 5.62 7.52", "F 11.32 9.40 7.52", "F 3.77 1.85 7.52"], "others": ["O 11.32 3.74 9.89", "O 3.77 7.51 9.89", "O 7.54 11.29 9.88", "Ti 7.55 1.74 9.76", "Ti 0.00 5.51 9.76", "Ti 3.78 9.29 9.76", "Ti 11.31 1.96 9.76", "Ti 3.76 5.73 9.76", "Ti 7.54 9.51 9.76", "Ti 7.54 5.62 9.74", "Ti 11.32 9.40 9.74", "Ti 3.77 1.85 9.74", "O 1.88 5.62 9.26", "O 9.43 1.85 9.26", "O 5.66 9.40 9.26", "O 5.61 1.84 9.21", "O 1.84 9.39 9.21", "O 5.70 5.63 9.21", "O 9.48 9.40 9.21", "O 9.39 5.62 9.21", "O 1.93 1.85 9.21", "O 3.76 5.68 7.62", "O 11.31 1.90 7.62", "O 7.53 9.45 7.62", "O 7.56 1.79 7.62", "O 0.01 5.56 7.62", "O 3.78 9.34 7.62", "Ti 5.66 9.40 7.28", "Ti 1.88 5.62 7.28", "Ti 9.43 1.85 7.28", "Ti 1.74 1.85 7.26", "Ti 5.52 5.63 7.26", "Ti 9.29 9.40 7.26", "Ti 5.80 1.85 7.26", "Ti 9.57 5.62 7.26", "Ti 2.02 9.40 7.26", "O 1.88 11.28 6.87", "O 5.66 3.73 6.87", "O 9.43 7.51 6.87", "O 5.70 7.51 6.86", "O 1.92 3.73 6.86", "O 9.47 11.28 6.86", "O 1.84 7.51 6.86", "O 5.61 11.29 6.86", "O 9.39 3.74 6.86", "O 1.88 1.84 5.29", "O 1.88 5.61 5.29", "O 1.88 9.39 5.29", "O 5.66 1.84 5.29", "O 5.66 5.61 5.29", "O 5.66 9.39 5.29", "O 9.43 1.84 5.29", "O 9.43 5.61 5.29", "O 9.43 9.39 5.29", "Ti 1.88 11.31 4.87", "Ti 1.88 3.76 4.87", "Ti 1.88 7.54 4.87", "Ti 5.66 11.31 4.87", "Ti 5.66 3.76 4.87", "Ti 5.66 7.54 4.87", "Ti 9.43 11.31 4.87", "Ti 9.43 3.76 4.87", "Ti 9.43 7.54 4.87"]}, "beyond_DFT": {"method": "The RPA is exact exchange and the random-phase approximation's correlation on PBEsol's orbitals, in our DFT code, as single points without spin on the r²SCAN+rVV10 structures, and rSE adds renormalised single excitations. The slabs have one shifted k-point, or 2×2 where that needed a large correction, and 10 Å or more of vacuum, and the response a cutoff of 200 eV, with our DFT code's own corrections for the mesh and that cutoff. A 2×2 mesh moved three such energies by at most 2%, and six with large corrections by 1 to 22% (about 0.02 eV at most). 400 eV moved three on Si(100) by about 1%. These values haven't been checked against measurements.", "k_mesh": "1×1", "reaction": "O(surface) + 2 HF(g) → 2 F(surface) + H₂O(g)", "mean_from_the_starting_surface_eV": {"RPA": -1.49, "RPA+rSE": -1.96}, "doubts": ["rSE may overbind on a metal with an empty d shell: against 13 measured adsorptions on TiO₂ it did so by a mean 29% (0.23 eV), where the plain RPA erred by 8%."]}, "run_times": ["r²SCAN+rVV10 relaxation of the starting surface in our DFT code, with other functionals' single points, 2 runs (108 atoms): 575 to 1,186 s each on 16 vCPUs (AMD EPYC, AMD EPYC 9755).", "r²SCAN+rVV10 relaxations of a gas in our DFT code, with other functionals' single points, 5 runs (2 to 5 atoms): 143 to 1,851 s each on 8 vCPUs (AMD EPYC).", "relaxations with the treatment undone, on the learned potential PET-MAD-S (1.6): 269 s on 16 vCPUs (AMD EPYC 9755).", "HSE06 single points in our DFT code, from r²SCAN+rVV10's states, 2 runs (108 to 117 atoms): 47 to 98 s each on one H100.", "basin hopping on the learned potentials PET-MAD-XS and PET-MAD-S (1.6), 2 runs (117 atoms): 4,430 to 4,632 s each on 16 vCPUs (AMD EPYC).", "random changes to structures, with no calculation: 9 s on 4 vCPUs (AMD EPYC).", "relaxations with a learned potential, and not DFT, 6 runs (117 atoms): 2 to 30 s each on one shared H100.", "r²SCAN+rVV10 relaxations of a coverage's candidates in our DFT code, with other functionals' single points (117 atoms): 4,613 s on 16 vCPUs (AMD EPYC 9755).", "r²SCAN+rVV10 relaxations of the surfaces that products leave behind, in our DFT code, with other functionals' single points (112 atoms): 1,065 s on 16 vCPUs (AMD EPYC 9755).", "the RPA on PBEsol's orbitals, in our DFT code, 3 runs (3 to 117 atoms): 14 to 52 s each on one H100.", "the RPA on PBEsol's orbitals, in our DFT code (2 atoms): 10 s on one H200."]}